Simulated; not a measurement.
{"formula": "Fe2Rh4ZnAl", "space_group": "P4/mmm", "property": "magnetic moments under pressure", "method": {"name": "r²SCAN, from cells of slightly less and more volume with the shape and atoms relaxed, at 0 K", "program": "dft", "known_error": "In our tests of r²SCAN on three strongly magnetic metals, the net moment's fall with pressure was within 12% of the measured one in two of them, but three times too small in YFe₂, and in 29 crystals whose d ln m/d ln V was 1 or more, another meta-GGA found no magnetic order in half, and typically differed by a factor of two in the rest."}, "notes": ["The remaining notes are on the crystal's structure and ground state.", "r²SCAN can give a metal moments that are too large, or that the real one lacks, and can choose the wrong order."], "values": {"log_moment_slope_with_log_volume": 0.24, "hydrostatic_bulk_modulus_GPa": 216}, "structure": {"cell": {"a": 4.216, "c": 5.969}, "sites": [["Fe", "1a", 0, 0, 0], ["Fe", "1d", 0.5, 0.5, 0.5], ["Rh", "4i", 0, 0.5, 0.2474], ["Zn", "1b", 0, 0, 0.5], ["Al", "1c", 0.5, 0.5, 0]], "relaxed_in": "r²SCAN", "starting_structure": "a calculated one from the Open Quantum Materials Database"}, "ground_state": {"method": "r²SCAN", "program": "dft", "energy_above_hull_meV_per_atom": 0, "magnetic_order": "ferromagnetic"}, "notes_on_the_results": {"notes": ["With 2% less and more volume (steps of 0.02 in ln V), and the shape and atoms relaxed, in the same magnetic order, the pressure changes by +4.52 and −4.11 GPa, which is a bulk modulus of 216 GPa. Each 1% of volume changes a by 0.33% and c by 0.34%.", "The integral of the spin density's size, which is 1.26 μB per atom, changes by −0.48% when squeezed and by +0.49% when stretched, so d ln m/d ln V is 0.24. The net moment changes by −0.004 and +0.005 μB per formula unit."]}, "run_times": {"this_property": ["r²SCAN relaxation in a fixed cell, 5 runs (8 atoms, 810 k-points, spin-polarised): from 13 s (1 step) to 20 s (3 steps) on 16 vCPUs, summing to 83 s."]}}